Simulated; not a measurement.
{"material": "amorphous SiO₂/largely crystalline HfO₂ with an oxide layer of 50% Al and 50% Ta", "family": "dipole layers between amorphous silica and largely crystalline hafnia", "design": {"dopant": "Ta", "codopant": "Al", "share": 50}, "added_cations_1e14_per_cm2": {"Al": 3.63, "Ta": 3.63}, "method": "Learned potentials made this structure. NEP89 quenched the two films, and PET-MAD relaxed them, and then, with every mass set to 25 u, melted the middle of the stack at 5000 K, held it at 3200 K for 4.5 ps, cooled it to 1400 K in 9 ps and then to 100 K, and relaxed it. r²SCAN at 500 eV (PAW, Γ point, dipole correction) then relaxed it for up to 12 steps, towards 0.12 eV/Å. Atoms tagged 0 stayed where the potentials put them, and those tagged 2 moved as one body. The undoped stacks' and crystalline oxides' values were calculated beforehand in the DFT code, with the same PAW files. A threshold shift is the vacuum step of a blank, which is the same stack with a layer of HfO₂, less this stack's.", "check_against_measurements": "This method missed its check: for six elements, differences between mean shifts were 0.32 V off, where 0.25 was allowed and predicting no change gives 0.44. That supports a large change's direction, and not its size. The other quantities are unchecked. Measured with Al alone, in other stacks: +40 mV for each 10¹⁴/cm² (Suarez-Segovia et al., IEEE Electron Device Letters), and +0.12 V for 0.56 nm of its oxide (Zheng et al., IEEE Transactions on Electron Devices, 2022).", "limits": "There is no silicon channel, gate metal or fixed charge, and the layer was put at the interface by hand. The potentials have no explicit long-range electrostatics. PET-MAD's energies favour large dipoles more than r²SCAN's do, so it probably exaggerates differences between layers. The slab's free faces can set its gap. The melt's height is fixed by an assumed volume for each oxide, which the added thickness mostly repeats.", "note": "This is one small glass. Its step scatters from glass to glass by 0.6 to 1.2 V, depending on the layer, so only the mean of many is a prediction. A state's shares are as the DFT code divides it among the atoms, and another division would give other shares.", "zero_of_the_shifts": "The blank only adds HfO₂ to HfO₂, which should shift nothing, yet its vacuum step lies 0.26 ± 0.05 V from that of the stack with no layer, for an unknown cause. So the zero of these shifts is unsure by about that much, and those from the blank were mostly more negative than the measured ones.", "threshold_shift_of_all_cells_V": {"mean": 0.101, "standard_error": 0.066, "cells": 125, "mean_from_the_stack_with_no_layer": 0.368}, "r2SCAN": {"vacuum_step_hafnia_less_silica_eV": -1.523, "slab_gap_eV": 4.351, "highest_filled_state_shares": {"O": 0.96, "Si": 0.0, "Hf": 0.02, "Ta": 0.01, "Al": 0.0}, "lowest_empty_state_shares": {"O": 0.4, "Si": 0.01, "Hf": 0.13, "Ta": 0.46, "Al": 0.0}, "threshold_shift_V": -0.094, "largest_force_left_eV_per_angstrom": 0.872, "dopants": {"Al": {"effective_coordination_number": 4.15, "oxygen_bond_angstrom": 1.786, "share_of_its_oxygens_on_Si": 0.0, "share_of_its_oxygens_on_Hf": 0.93}, "Ta": {"effective_coordination_number": 4.57, "oxygen_bond_angstrom": 1.913, "share_of_its_oxygens_on_Si": 0.17, "share_of_its_oxygens_on_Hf": 0.67}}, "Si_O_Si_bridges": 45, "oxygens_on_one_Si": 6, "O_O_bonds": 0}, "structure_from_the_learned_potentials": {"cell_angstrom": [10.5, 10.5, 29.0], "elements": "O O O O Si O Si O O O O O Si O O Si Si Si O Si Si O O O Si O Si O O Si O O O Si O O O O O Si Si O O Si O O O O O Si Si O O O O O O Si Si O Si O O O Si Si O O Si O O Si O O Hf Hf O O O O O O O O O Hf Hf O Hf O Hf Hf Hf Hf O O Hf O Hf O O O O O O O O Hf Hf O Hf Hf Hf O O O Hf O O O O O O Hf O Hf O O O O O O Hf Hf O O O Hf O O O O Hf Hf Ta O O O O Al O O Al Al O O Ta O Al O O O O O Ta O O Ta", "tags": "101100001101111010111001000011101101111100010001011101000000111001010010112112121122211212111222212212111212222211222221211211111212212111122212111111111111111111111111", "positions_angstrom": [[2.815, 8.144, 10.164], [8.443, 6.073, 7.715], [8.441, 3.283, 11.55], [5.496, 10.076, 11.933], [9.724, 2.888, 8.196], [2.887, 0.908, 7.9], [4.263, 3.494, 6.868], [10.034, 6.24, 5.705], [0.554, 9.292, 10.067], [2.327, 0.026, 11.45], [4.219, 4.968, 6.201], [2.009, 9.194, 14.937], [3.451, 1.811, 9.137], [4.098, 5.922, 10.491], [9.235, 6.215, 10.173], [7.697, 0.242, 5.726], [1.855, 1.576, 11.601], [8.454, 5.959, 6.081], [0.256, 1.783, 11.638], [0.098, 5.314, 10.037], [5.638, 6.145, 10.931], [3.634, 6.554, 8.063], [2.22, 6.694, 5.899], [9.206, 6.255, 13.821], [1.938, 1.7, 6.814], [7.77, 4.581, 5.491], [6.352, 8.117, 5.985], [4.83, 7.526, 5.841], [6.645, 6.584, 9.724], [5.84, 0.47, 10.587], [5.548, 2.222, 13.556], [3.028, 2.708, 6.112], [8.898, 8.754, 8.81], [7.963, 5.79, 9.211], [8.655, 2.882, 7.008], [9.269, 1.9, 9.472], [5.745, 7.351, 11.99], [6.134, 4.683, 11.496], [2.392, 2.305, 10.253], [9.238, 1.853, 11.124], [7.491, 9.409, 8.369], [9.236, 10.458, 5.282], [0.541, 7.594, 7.8], [1.799, 9.065, 11.056], [6.641, 9.567, 5.253], [3.904, 3.24, 8.46], [10.012, 4.357, 8.831], [6.783, 10.019, 9.692], [6.643, 8.289, 7.568], [2.994, 6.638, 9.551], [7.018, 3.537, 10.748], [3.545, 8.426, 12.883], [7.672, 0.173, 7.36], [1.128, 8.417, 12.388], [0.144, 10.117, 7.567], [0.609, 8.67, 5.398], [5.844, 3.1, 6.697], [0.024, 8.908, 8.648], [0.727, 7.261, 6.199], [7.322, 1.73, 5.174], [2.143, 8.219, 13.681], [0.398, 4.892, 11.609], [1.547, 5.897, 9.612], [1.306, 0.767, 5.642], [0.179, 10.134, 5.937], [5.146, 8.67, 12.731], [0.671, 2.4, 7.615], [7.436, 4.214, 9.328], [3.73, 6.478, 6.466], [7.495, 7.1, 5.439], [4.487, 0.767, 9.776], [7.357, 3.101, 6.08], [3.863, 6.842, 15.921], [2.615, 0.316, 17.982], [7.51, 7.145, 23.398], [1.492, 3.915, 19.551], [10.296, 8.779, 20.287], [8.658, 1.895, 23.826], [5.465, 9.21, 16.806], [8.984, 3.646, 22.013], [5.53, 6.645, 17.803], [10.342, 1.661, 20.078], [3.407, 5.391, 23.824], [1.01, 3.642, 21.82], [0.971, 8.894, 23.779], [1.435, 0.196, 19.699], [10.329, 3.088, 16.19], [8.659, 8.893, 23.826], [6.279, 3.652, 19.674], [6.258, 3.647, 21.814], [3.821, 1.976, 18.241], [3.811, 2.426, 14.375], [1.212, 10.33, 16.39], [7.51, 3.645, 23.4], [3.413, 8.898, 23.823], [6.217, 8.896, 23.768], [4.849, 8.897, 22.293], [2.486, 2.164, 12.939], [10.101, 8.895, 22.304], [3.412, 1.895, 23.822], [8.347, 0.904, 12.096], [3.729, 3.645, 22.005], [10.373, 5.483, 20.169], [7.516, 7.316, 15.684], [2.374, 2.065, 19.777], [3.734, 7.146, 22.013], [4.979, 1.904, 20.13], [4.849, 1.897, 22.293], [7.513, 0.144, 23.4], [0.968, 1.896, 23.781], [10.101, 1.896, 22.305], [2.263, 3.644, 23.403], [6.37, 0.228, 19.691], [7.641, 5.093, 19.332], [8.982, 7.148, 22.008], [6.213, 5.396, 23.77], [2.263, 7.145, 23.404], [6.26, 7.144, 21.812], [1.012, 7.148, 21.819], [5.204, 5.373, 20.219], [3.733, 0.148, 22.006], [0.191, 10.098, 18.22], [3.55, 4.096, 15.255], [2.268, 0.145, 23.405], [9.191, 2.03, 14.828], [6.325, 6.988, 19.556], [7.571, 2.06, 19.756], [0.179, 7.324, 18.237], [8.206, 7.505, 18.772], [0.965, 5.399, 23.772], [5.636, 0.905, 17.992], [8.655, 5.398, 23.823], [4.846, 5.395, 22.295], [4.257, 5.03, 16.82], [6.217, 1.898, 23.767], [2.361, 8.791, 19.843], [2.363, 5.772, 19.63], [9.298, 5.702, 18.444], [5.59, 8.87, 20.025], [8.986, 0.145, 22.014], [1.011, 0.144, 21.824], [6.26, 0.144, 21.814], [7.513, 2.056, 13.622], [10.097, 5.398, 22.299], [1.298, 7.295, 19.833], [8.21, 10.208, 18.961], [9.094, 1.796, 17.319], [2.853, 3.8, 17.956], [9.85, 9.933, 15.859], [8.995, 1.352, 19.008], [5.67, 8.618, 14.238], [7.659, 4.003, 13.991], [8.724, 0.708, 15.933], [5.615, 0.364, 16.322], [0.128, 4.011, 18.071], [4.155, 1.299, 15.984], [0.335, 5.549, 13.401], [6.353, 2.052, 10.724], [9.413, 8.855, 18.742], [1.731, 6.656, 14.002], [8.867, 4.88, 16.52], [0.456, 4.194, 14.582], [7.053, 0.742, 15.364], [5.962, 5.349, 15.596], [5.589, 7.614, 15.926], [5.354, 3.583, 17.903], [1.254, 1.763, 16.012], [7.782, 5.501, 15.113]]}, "structure_after_r2SCAN": {"cell_angstrom": [10.5, 10.5, 29.0], "elements": "O O O O Si O Si O O O O O Si O O Si Si Si O Si Si O O O Si O Si O O Si O O O Si O O O O O Si Si O O Si O O O O O Si Si O O O O O O Si Si O Si O O O Si Si O O Si O O Si O O Hf Hf O O O O O O O O O Hf Hf O Hf O Hf Hf Hf Hf O O Hf O Hf O O O O O O O O Hf Hf O Hf Hf Hf O O O Hf O O O O O O Hf O Hf O O O O O O Hf Hf O O O Hf O O O O Hf Hf Ta O O O O Al O O Al Al O O Ta O Al O O O O O Ta O O Ta", "tags": "101100001101111010111001000011101101111100010001011101000000111001010010112112121122211212111222212212111212222211222221211211111212212111122212111111111111111111111111", "positions_angstrom": [[2.848, 8.198, 10.056], [8.443, 6.073, 7.715], [8.538, 3.229, 11.524], [5.664, 10.092, 11.967], [9.724, 2.888, 8.196], [2.887, 0.908, 7.9], [4.263, 3.494, 6.868], [10.034, 6.24, 5.705], [0.544, 9.254, 10.086], [2.351, -0.01, 11.439], [4.219, 4.968, 6.201], [2.363, 8.752, 14.884], [3.47, 1.804, 9.132], [4.236, 6.075, 10.549], [9.371, 6.207, 10.184], [7.697, 0.242, 5.726], [1.933, 1.548, 11.59], [8.454, 5.959, 6.081], [0.329, 1.743, 11.676], [0.202, 5.264, 10.012], [5.783, 6.214, 11.037], [3.634, 6.554, 8.063], [2.22, 6.694, 5.899], [9.792, 5.861, 13.81], [1.938, 1.7, 6.814], [7.77, 4.581, 5.491], [6.352, 8.117, 5.985], [4.83, 7.526, 5.841], [6.791, 6.646, 9.826], [5.894, 0.498, 10.607], [5.699, 1.936, 13.575], [3.028, 2.708, 6.112], [8.897, 8.751, 8.808], [8.061, 5.809, 9.247], [8.655, 2.882, 7.008], [9.331, 1.87, 9.446], [5.98, 7.342, 12.191], [6.229, 4.712, 11.543], [2.38, 2.284, 10.216], [9.335, 1.818, 11.085], [7.491, 9.409, 8.369], [9.236, 10.458, 5.282], [0.541, 7.594, 7.8], [1.839, 9.038, 11.017], [6.641, 9.567, 5.253], [3.904, 3.24, 8.46], [10.012, 4.357, 8.831], [6.783, 10.036, 9.674], [6.643, 8.289, 7.568], [3.084, 6.668, 9.568], [7.096, 3.554, 10.788], [3.75, 8.437, 12.679], [7.672, 0.173, 7.36], [1.304, 8.272, 12.351], [0.144, 10.117, 7.567], [0.609, 8.67, 5.398], [5.844, 3.1, 6.697], [0.024, 8.908, 8.648], [0.727, 7.261, 6.199], [7.322, 1.73, 5.174], [2.442, 7.974, 13.496], [0.557, 4.627, 11.481], [1.646, 5.9, 9.637], [1.306, 0.767, 5.642], [0.179, 10.134, 5.937], [5.333, 8.716, 12.814], [0.671, 2.4, 7.615], [7.49, 4.244, 9.369], [3.73, 6.478, 6.466], [7.495, 7.1, 5.439], [4.52, 0.805, 9.82], [7.357, 3.101, 6.08], [4.266, 6.492, 15.778], [3.068, -0.059, 17.768], [8.188, 6.734, 23.211], [2.019, 3.406, 19.372], [10.937, 8.395, 20.089], [9.335, 1.484, 23.638], [6.332, 8.755, 16.844], [9.662, 3.236, 21.826], [5.863, 6.413, 17.768], [10.957, 1.297, 19.844], [4.085, 4.98, 23.636], [1.688, 3.231, 21.633], [1.649, 8.484, 23.591], [1.994, -0.272, 19.484], [10.813, 2.788, 15.985], [9.337, 8.482, 23.639], [6.872, 3.248, 19.496], [6.936, 3.236, 21.626], [4.38, 1.539, 18.069], [3.939, 2.104, 14.436], [1.634, 10.045, 16.171], [8.188, 3.234, 23.212], [4.091, 8.488, 23.635], [6.895, 8.486, 23.58], [5.527, 8.486, 22.105], [2.706, 2.129, 12.855], [10.779, 8.485, 22.116], [4.09, 1.485, 23.634], [8.437, 0.798, 11.979], [4.407, 3.234, 21.818], [11.007, 5.063, 19.988], [7.641, 7.036, 14.748], [2.982, 1.593, 19.653], [4.411, 6.735, 21.826], [5.612, 1.478, 19.958], [5.527, 1.486, 22.105], [8.191, -0.267, 23.212], [1.646, 1.486, 23.593], [10.778, 1.485, 22.118], [2.94, 3.233, 23.215], [6.936, -0.174, 19.455], [8.209, 4.708, 19.114], [9.66, 6.737, 21.82], [6.89, 4.985, 23.583], [2.94, 6.734, 23.216], [6.937, 6.733, 21.624], [1.69, 6.737, 21.632], [5.817, 4.979, 20.048], [4.41, -0.263, 21.818], [0.694, 9.665, 17.984], [4.112, 3.809, 15.26], [2.945, -0.266, 23.217], [9.46, 1.965, 14.686], [6.901, 6.614, 19.398], [8.16, 1.665, 19.516], [0.755, 6.897, 18.066], [8.765, 7.109, 18.525], [1.643, 4.989, 23.584], [6.166, 0.501, 17.755], [9.333, 4.987, 23.635], [5.524, 4.984, 22.107], [4.675, 4.72, 16.888], [6.894, 1.487, 23.579], [2.974, 8.343, 19.583], [2.974, 5.311, 19.312], [9.885, 5.289, 18.26], [6.176, 8.48, 19.904], [9.663, -0.266, 21.826], [1.689, -0.267, 21.636], [6.938, -0.266, 21.626], [7.639, 1.85, 13.544], [10.774, 4.988, 22.111], [1.93, 6.834, 19.616], [8.805, 9.799, 18.848], [9.659, 1.41, 17.125], [3.31, 3.289, 17.784], [10.312, 9.786, 15.509], [9.582, 0.94, 18.809], [5.618, 8.826, 14.413], [7.722, 3.852, 13.825], [9.138, 0.502, 15.674], [6.036, -0.156, 16.066], [0.643, 3.595, 17.884], [4.573, 0.842, 15.879], [0.861, 5.198, 13.26], [6.411, 2.077, 10.748], [9.985, 8.434, 18.584], [2.296, 6.349, 13.629], [9.409, 4.648, 16.314], [1.113, 3.888, 14.484], [7.459, 0.448, 15.165], [6.515, 5.083, 15.877], [5.975, 7.255, 15.815], [5.81, 3.205, 17.815], [1.822, 1.49, 15.666], [8.174, 5.209, 14.938]]}, "run_times": ["melt and quench of 2 cells with the learned potential PET-MAD, 64 runs (168 atoms): 2,241 to 5,120 s each on 4 vCPUs (AMD EPYC, Intel Xeon).", "r²SCAN relaxation, 128 runs (168 atoms): 85 to 1,260 s each on 16 vCPUs (AMD EPYC, Intel Xeon).", "HSE06 single point, 3 runs (168 atoms): 426 to 1,190 s each on 16 vCPUs (AMD EPYC, Intel Xeon)."]}